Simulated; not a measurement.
{"formula": "HfTi5Fe4", "space_group": "P4/mmm", "property": "optical response and colour of a metal", "method": {"name": "r²SCAN", "program": "dft", "known_error": "In our tests on 21 metals, its reflectance near 633 nm missed the measured one by 4 percentage points in the median, but by 19 to 28 in copper, TiN and AuAl₂, and in an earlier test by 38 in VN."}, "notes": ["The spectrum is that of independent particles, without local fields or spin–orbit coupling. The free electrons' damping isn't calculated, but taken as 0.1 eV. The transitions between bands are smeared by 0.1 eV, and their lifetimes, which would smooth peaks and dips, are left out.", "A reflectance is a flat surface's at normal incidence, and the colour is that of its mirror reflection in daylight. They and ε are means over polarisations. The film is free-standing and has that mean ε, and the sunlight is AM1.5G. The sphere is far smaller than the wavelength, and a value for a range is a mean over photon energy.", "The lowest plasmon is taken as the first energy at which ε₁ rises through zero with an ε₂ under 2, or under 5 if that zero is sharp. The strongest peak of energy loss can lie far higher. Over 8 eV ε₁ often grazes zero, so the plasmon can be many eV wide, and another zero could have counted. Its energy hasn't been tested against measurement.", "The remaining notes are on the crystal's structure and ground state.", "r²SCAN puts the magnetic metals Cr, Fe and Co too low in energy beside many of their compounds, so one that has been made can seem unstable, most of all where that element is among its competing phases."], "caution": "The crystal's structure or ground state is in some doubt; see the notes after the results.", "structure": {"cell": {"a": 2.962, "c": 15.951}, "sites": [["Hf", "1a", 0, 0, 0], ["Ti", "1d", 0.5, 0.5, 0.5], ["Ti", "2h", 0.5, 0.5, 0.1328], ["Ti", "2h", 0.5, 0.5, 0.3162], ["Fe", "2g", 0, 0, 0.2246], ["Fe", "2g", 0, 0, 0.4083]], "relaxed_in": "r²SCAN", "starting_structure": "a calculated one from the Alexandria database"}, "values": {"unscreened_plasma_energy_of_free_electrons_eV": 3.12, "least_unscreened_plasma_energy_over_polarisations_eV": 2.05, "polarisation_of_plasmon_and_onset": "across c", "lowest_plasmon_eV": 10.03, "interband_onset_eV": null, "reflectance_percent": {"450 nm": 57, "550 nm": 57, "633 nm": 58, "650 nm": 57}, "permittivity_at_633_nm": {"ε1": 12, "ε2": 33}, "interband_ε2": {"0.5 eV": 53, "0.75 eV": 35, "1 eV": 31, "1.25 eV": 27, "1.5 eV": 26, "2 eV": 33, "3 eV": 30, "5 eV": 10}, "colour_CIELAB": {"L*": 80, "a*": 1, "b*": 0, "C*": 1}, "sunlight_absorbed_by_an_opaque_piece_percent": 43, "daylight_through_a_10_nm_film_percent": 14, "width_of_hyperbolic_range_eV": 0.0, "absorption_of_a_small_sphere_in_water_um2_per_um3": {"400 to 700 nm": 7.9, "700 to 1350 nm": 3.5}, "mean_interband_ε2_from_800_to_2500_nm": 32}, "ground_state": {"method": "r²SCAN", "program": "dft", "energy_above_hull_meV_per_atom": 50, "magnetic_order": "none", "kind_of_order_is_decided_in_this_method": false}, "notes_on_the_results": {"notes": ["The free electrons' plasma energy is 3.12 eV (3.5 across c and 2.0 along c). The plasmon is given for light polarised across c, where the crystal conducts best. That polarisation's ε₁ first rises through zero at 0.81 eV, but with an ε₂ of 29 that is too damped to count as a plasmon. The lowest zero that is sharp, or has little loss, is the plasmon at 10.03 eV.", "Up to 8 eV, the mean ε₂ of the transitions between bands has local peaks of 33 at 1.9 eV and 22 at 4.2 eV. For light polarised across c, the ε₂ of the transitions between bands is already over 1 at 0.3 eV, the lowest energy that is looked at, so no onset is given. A clear window, in which it stays under 1 just above the plasmon, is looked for only where the plasmon lies under 5 eV.", "At 633 nm, depending on the polarisation, it reflects 59% across c and 55% along c, a contrast of 4 points.", "Between 0.5 and 5 eV, a small sphere of it in water absorbs with its most prominent peak at 3.80 eV, where its cross-section for each volume is 26 μm² per μm³ and ε is −3.8 + 15i for the polarisation that absorbs most. By 5 eV that cross-section has risen further, to 37. The sphere's plasmon needs ε₁ near −3.5 and a small ε₂.", "From 0.45 eV to 0.80 eV, ε₁ is negative for one polarisation and positive for another, and that is the widest of several such stretches. But to count as hyperbolic it has to be larger in size than ε₂ in both, and no such range is 0.05 eV wide. Within that stretch it comes nearest at 0.60 eV, where ε is −17 + 44i across c and 16 + 56i along c.", "The remaining notes are on the crystal's structure and ground state.", "The magnetic order is undecided, since the lowest states are too close to rank with confidence."]}, "run_times": {"this_property": ["r²SCAN single point with independent-particle optics (10 atoms, 484 k-points, 242-point k-mesh for the optics, 170 bands, k·p interpolation between the k-points): 1.9 min on 4 vCPUs (AMD EPYC)."]}}